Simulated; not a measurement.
{"formula": "Tm3Cu4Ge4", "space_group": "Immm", "property": "relaxed structure and formation energy", "method": {"name": "r²SCAN", "program": "our DFT code", "known_error": "On compounds of trivalent lanthanides with 4f in the core in our tests, it missed measured volumes by 1.5% and five formation enthalpies by 0.1 eV per atom on average. Its competing phases and elements may have used one too. Put on one zero, their energies agreed within 0.13 meV per atom in nine of ten, but about one magnetic run in fifty ended in another state."}, "notes": ["A learned potential took the relaxation's first steps, and DFT finished it. No distortion of lower symmetry was looked for, except any that an order of spins or orbitals brings, so the crystal may be unstable against one.", "The hull is built from a list of measured and predicted phases of these elements, in the same method. Most of those were relaxed by a learned potential and then loosely by DFT, which in a few left the potential's cell as it was.", "The states at the Fermi level are averaged over about 0.1 eV.", "A label such as Tm1 counts that element's sites, in the structure's order.", "The formation energy is relative to hcp Tm (taken without spin, though weak 5d moments would lower it by about 25 meV per atom), fcc Cu and diamond Ge.", "Tm is calculated as trivalent, with its 4f electrons held in the core, so their moment and levels are left out. Its PAW file is pslibrary's, regenerated with an added f projector that was set by agreement with VASP.", "Holding 4f in the core leaves false steps in formation energy from one lanthanide to the next. The energy above the hull mostly cancels these steps. A frozen 4f shell overstates the lanthanides' contraction. In our r²SCAN tests against measured cells, insulators' volumes were typically 2% too large with Pr or Nd and 1 to 2% too small with Dy to Tm, against 0.5% too large with Y, La or Lu."], "structure": {"cell": {"a": 4.124, "b": 6.573, "c": 13.692}, "sites": [["Tm", "2a", 0, 0, 0], ["Tm", "4j", 0.5, 0, 0.3701], ["Cu", "8l", 0, 0.3096, 0.3304], ["Ge", "4h", 0, 0.1921, 0.5], ["Ge", "4i", 0, 0, 0.2168]], "relaxed_in": "r²SCAN", "before_relaxation": {"source": "a measured one from the Crystallography Open Database", "space_group": "Immm", "cell": {"a": 4.137, "b": 6.599, "c": 13.741}, "sites": [["Tm", "2a", 0, 0, 0], ["Tm", "4j", 0.5, 0, 0.3706], ["Cu", "8l", 0, 0.3089, 0.33], ["Ge", "4h", 0, 0.1912, 0.5], ["Ge", "4i", 0, 0, 0.2156]]}}, "values": {"formation_energy_eV_per_atom": -0.687, "energy_above_hull_meV_per_atom": 0, "band_gap_eV": 0.0, "states_at_fermi_level_per_eV_per_atom": 0.19, "unenhanced_sommerfeld_coefficient_mJ_per_K2_per_mol_of_atoms": 0.44, "density_g_per_cm3": 9.41, "volume_Å3_per_atom": 16.87, "magnetic_order_without_4f_moments": "none", "dimensions_of_bonding": 3, "is_polar": false, "nearest_neighbours_Å": {"Cu–Ge": 2.45, "Tm–Ge": 2.89}, "neighbours": {"Tm1": "6 Ge (4 at 2.89 and 2 at 2.97 Å) and 8 Cu at 3.35 Å", "Tm2": "6 Ge (2 at 2.94 and 4 at 3.00 Å), 6 Cu (4 at 2.95 and 2 at 3.02 Å) and 1 Tm at 3.56 Å [2 more Ge at 3.50 Å]", "Cu": "4 Ge (1 at 2.45, 2 at 2.50 and 1 at 2.56 Å), 1 Cu at 2.50 Å and 5 Tm (2 at 2.95, 1 at 3.02 and 2 at 3.35 Å) [2 more Cu at 3.12 Å]", "Ge1": "2 Cu at 2.45 Å, 1 Ge at 2.52 Å and 6 Tm (2 at 2.89 and 4 at 3.00 Å)", "Ge2": "6 Cu (4 at 2.50 and 2 at 2.56 Å) and 3 Tm (2 at 2.94 and 1 at 2.97 Å) [2 more Tm at 3.50 Å]"}, "lowest_mixture_of_other_formulas": [{"formula": "TmCuGe", "space_group": "P6_3mc", "share_of_atoms": 0.545, "formation_energy_eV_per_atom": -0.765, "structure_is_by_analogy": true}, {"formula": "TmCu2Ge2", "space_group": "I4/mmm", "share_of_atoms": 0.455, "formation_energy_eV_per_atom": -0.516, "structure_is_from": "the Materials Project"}], "energy_above_that_mixture_meV_per_atom": -35}, "measured": ["Measured at an unlisted temperature: a = 4.137 Å, b = 6.599 Å and c = 13.741 Å (Journal of Alloys and Compounds 367, 70, 2004; COD 1533160). The relaxed volume is 1.1% smaller. In the measured cell, the relaxed fractional coordinates put every atom within 0.02 Å of its measured place.", "The measured magnetic order is antiferromagnetic, at 1.6 K, by neutron diffraction, on a powder (Baran et al., Journal of Physics: Condensed Matter, 2013). The calculation holds the 4f electrons of Tm in the core, and so leaves out their moments.", "The measured Néel temperature is 2.7 K, from the heat capacity, on a polycrystal (Baran et al., Journal of Physics: Condensed Matter, 2013). The calculation holds the 4f electrons of Tm in the core, and so leaves out their moments.", "The measured effective moment of the f ion is 7.35 μB, fitted above 100 K, from the magnetic susceptibility, on a polycrystal (Baran et al., Journal of Physics: Condensed Matter, 2013).", "A real order can be non-collinear, or repeat over a longer distance than any of the few arrangements that are calculated.", "Measured: volume 17.05 Å³/atom (diffraction)."], "notes_on_the_results": {"notes": ["No other structure of this formula was found to lie lower.", "The relaxed crystal is itself among the listed phases, one from the Materials Project, and the Materials Project or the COD lists a sample in its space group.", "No lower state came from starting with parallel spins."]}, "run_times": {"relaxation_and_ground_state": ["Our DFT code, r²SCAN single point, 5 runs (11 atoms): from 16 s (200 k-points, light settings) to 32 s (480 k-points) on 4 vCPUs (AMD EPYC), summing to 1.8 min.", "Our DFT code, r²SCAN relaxation, 2 runs (11 atoms): 10 s (192 k-points, 5 steps) and 15 s (480 k-points, 3 steps) on 16 vCPUs (AMD EPYC).", "Our DFT code, r²SCAN single point with band energies (11 atoms, 240 k-points, bands at 193 k-points): 17 s on 16 vCPUs (AMD EPYC).", "Together these used 18 vCPU-minutes."]}}